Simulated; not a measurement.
{"material": "amorphous Al₇₅Sr₂₅ oxide", "nominal_atomic_percent": {"Al": 31.58, "O": 57.89, "Sr": 10.53}, "how_its_cells_were_made": "The learned potential PET-MAD-S 1.6 cooled 6 melts of about 101 atoms (starting temperature 3300 to 3900 K) at 73 to 87 K/ps, with its pressure corrected to DFT's, to 45% of their starting temperature, and then to 300 K in a few ps. VASP, in r²SCAN+rVV10 without spin, then relaxed each glass's atoms and volume at 0 K. Springs kept the hot anions from pairing. So fast a quench leaves more disorder than a real glass has, and the composition may really crystallise or unmix.", "cell": "Number 5 of 6. One cell's values scatter about the glass's.", "atoms_in_the_cell": {"Al": 32, "O": 58, "Sr": 10}, "structure": {"method": "A learned potential's quench, last relaxed in r²SCAN+rVV10 by our DFT code.", "cubic_cell_side_angstrom": 10.928, "positions_angstrom": {"Al": [[7.66, 7.59, 0.96], [5.67, 8.82, 2.55], [10.82, 3.55, 0.52], [7.02, 9.47, 5.29], [5.89, 6.76, 4.32], [4.1, 2.67, 6.62], [9.0, 3.76, 9.47], [1.93, 4.93, 1.57], [5.42, 2.54, 1.25], [3.35, 7.57, 6.31], [1.88, 9.74, 10.9], [0.88, 6.18, 5.97], [6.08, 5.3, 10.49], [9.08, 6.99, 5.4], [6.53, 5.21, 2.26], [3.91, 4.83, 4.79], [8.75, 0.95, 4.76], [8.34, 2.88, 2.46], [1.42, 3.94, 6.95], [9.75, 2.06, 7.25], [9.84, 8.97, 0.51], [3.08, 2.74, 3.37], [3.83, 7.45, 0.57], [7.39, 7.04, 7.18], [9.34, 5.59, 1.26], [10.7, 0.79, 9.76], [6.71, 0.79, 7.28], [3.74, 0.02, 2.42], [5.91, 2.91, 9.26], [8.71, 9.42, 3.18], [4.28, 10.56, 5.7], [4.74, 5.46, 7.96]], "O": [[0.71, 5.42, 7.57], [4.01, 2.97, 4.83], [6.33, 6.22, 8.23], [3.99, 1.84, 2.13], [1.69, 7.7, 5.75], [4.18, 6.64, 5.03], [1.66, 3.53, 0.49], [6.49, 6.95, 2.56], [8.65, 8.49, 4.66], [9.39, 7.31, 1.42], [2.75, 3.17, 7.71], [7.74, 10.66, 4.06], [4.86, 4.37, 9.36], [0.21, 2.76, 6.4], [8.22, 8.57, 10.49], [3.93, 9.15, 6.66], [10.42, 0.62, 8.03], [5.25, 6.9, 10.66], [9.66, 10.73, 10.73], [3.19, 8.71, 10.36], [6.99, 2.07, 1.8], [5.79, 2.32, 7.57], [2.03, 4.84, 5.48], [5.84, 8.6, 4.33], [6.01, 10.89, 5.9], [6.99, 8.72, 6.94], [1.58, 2.01, 3.68], [5.23, 10.36, 1.8], [7.29, 3.76, 9.9], [5.68, 4.96, 3.88], [8.53, 2.59, 4.18], [2.89, 4.49, 3.0], [3.54, 6.72, 7.87], [9.91, 2.62, 1.73], [7.41, 9.09, 1.97], [5.51, 4.32, 1.1], [7.32, 6.34, 5.49], [0.13, 5.02, 1.85], [9.14, 7.18, 7.17], [10.43, 6.05, 4.91], [2.28, 10.26, 1.64], [8.88, 3.47, 7.77], [6.91, 10.91, 8.77], [10.33, 0.38, 4.5], [9.83, 4.84, 10.61], [4.75, 4.48, 6.51], [7.49, 5.89, 0.5], [10.12, 9.56, 2.21], [8.3, 1.22, 6.48], [4.11, 8.01, 2.19], [5.25, 1.9, 10.52], [3.43, 10.49, 4.13], [0.48, 8.67, 10.66], [3.62, 0.97, 6.61], [1.43, 0.38, 10.18], [8.26, 4.66, 2.48], [2.47, 6.33, 0.73], [10.31, 2.52, 9.98]], "Sr": [[5.17, 8.75, 8.79], [7.16, 0.06, 0.29], [8.94, 9.49, 8.38], [1.42, 6.75, 9.46], [2.9, 2.24, 9.9], [2.0, 8.3, 3.26], [7.11, 3.86, 5.79], [0.3, 0.68, 2.21], [10.87, 3.76, 4.03], [1.34, 0.63, 5.77]]}}, "density": {"method": "The volume that VASP's r²SCAN+rVV10 gave after the learned potential's quench.", "known_error": "It was 4% from the measured density (root mean square) in 45 oxide glasses and dense films.", "g_per_cm3": 3.39}, "thermal_conductivity": {"method": "Calculated by the harmonic theory of Allen and Feldman, in r²SCAN+rVV10 without spin, by our plane-wave PAW DFT code. That relaxed the cell's atoms again at its volume, to 0.003 eV/Å, and found its force constants by perturbation theory, at 500 eV and Γ. They were interpolated to 4×4×4 wavevectors, with the long-ranged forces of the Born charges. A mode's diffusivity sums its couplings to the others by the heat flux, and we gave that sum's delta function a Gaussian's standard deviation of 1.3 meV, which is four spacings of the lower half of the modes. The modes have Bose–Einstein statistics, and the structure is frozen at every temperature. Anharmonicity, the long free paths of sound waves, any electrons' heat and a film's interfaces are left out.", "known_error": "It usually reads low, and it failed its check on films. For about 55 bulk oxide glasses at room temperature, it gave a median 0.8 of the measured value, and 0.65 to 1.1 for eight in ten. About a quarter of those were measured as diffusivities, which we multiplied by our own heat capacities. For 19 oxide and nitride films the median was 0.8 too, but that range was 0.5 to 1.6, and it predicted the changes between one laboratory's films no better than assuming none. In–Zn and In–Ga–Zn oxides read 0.45 to 0.75, and no oxide of Hf or Zr could be checked. Other temperatures are nearly unchecked, and the cold values can be much lower still, as Si₃N₄'s was at 100 K.", "cautions": ["Some of these results are doubtful; see the notes after them."], "at_300_k_w_per_m_k": 0.934, "along_x_y_and_z_at_300_k_w_per_m_k": [0.923, 1.01, 0.865], "by_temperature_w_per_m_k": {"100 K": 0.416, "150 K": 0.609, "200 K": 0.752, "250 K": 0.857, "300 K": 0.934, "400 K": 1.03, "500 K": 1.09, "600 K": 1.13}, "notes_on_the_results": {"cautions": ["In this cell, some interpolated modes away from Γ are imaginary, and are left out."]}}, "dielectric_response": {"method": "Perturbation theory in r²SCAN+rVV10 by our DFT code, on a shifted 2×2×2 mesh, with the ions' part from the harmonic modes at Γ. One soft mode can dominate that part in a cell.", "known_error": "These weren't themselves checked against measurements. In 356 oxide cells both constants were a median 2% above those of a method in VASP, whose static constant erred by about 25% against measured oxides. That one was 1.6 to 1.8 times too high for five of nine films with much La or Zr, and only 0.4 to 0.6 of the four highest measured constants, those of Nb₂O₅, SrTa₂O₆, LaLuO₃ and a bismuth borate.", "electronic_dielectric_constant": 2.77, "static_dielectric_constant": 9.34, "mean_born_charges_e": {"Al": 2.59, "O": -1.85, "Sr": 2.42}}, "run_times": ["r²SCAN+rVV10 relaxation, perturbation theory with a field and Allen–Feldman sums in our DFT code (100 atoms): 387 s on 16 vCPUs (AMD EPYC)."]}